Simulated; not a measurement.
{"material": "VZn₃ on 4H-SiC(000-1)", "family": "contacts to silicon carbide", "design": {"semiconductor": "4H-SiC", "face": "(000-1)", "contact": "VZn3"}, "name": "VZn₃ on 4H-SiC(000-1)", "semiconductor": "4H-SiC", "semiconductor_face": "(000-1)", "contact": "VZn3", "contact_structure": "relaxed from COD 1527225", "contact_space_group": "Pm-3m", "spin": "none, so any magnetic order is left out", "terminating_element": null, "segregated_element": null, "method": "Periodic cells of alternating semiconductor and contact, each with two interfaces and its own orientation of the contact, which takes the strain. The learned potential PET-MAD chose each cell's endings and arrangement. Our DFT code then relaxed all but the semiconductor's middle in r²SCAN (PAW, 480 eV). A barrier joins r²SCAN's Fermi level to the bulk's HSE06 band edges through the electrostatic potential in that middle, with spin–orbit coupling in the valence edge. It is the named face's, and the interface energy is the mean of that face's and the opposite one's. The interface energy is against the bulk semiconductor and the strained contact, whose strain energy is the learned potential's, at the chemical potentials given, which are in the middle of any range that is left free, and against the pure element for any added atoms. That with no reservoir has each cell at the potentials that favour it least, of those that the two crystals allow. A relaxation has settled once its forces are under 0.12 eV/Å and the next step promises under 0.03 eV, or once they are under 0.35 eV/Å and two steps have gained under 0.03 eV.", "check_against_measurements": {"summary": "This method failed its comparison with measurements on such contacts. Against 8 published barriers of cleanly laid or reacted contacts on bare 6H-SiC, it was 0.39 eV off (root mean square), and 0.18 eV too high on average. Seven more, on oxygen-covered 3C-SiC, were 0.71 eV too low. Over all 15, the difference between two contacts was 0.51 eV off, which is worse than the 0.41 eV of predicting none, and had the right sign in only 12 of 23 pairs that differ by 0.2 eV or more. Most compounds, and interface energies, are unchecked. The calculated gaps are 0.11 to 0.14 eV under the measured ones in Hara's thesis (Kyoto University). So these values are this method's, and aren't known to be a real contact's.", "properties": {}}, "notes": ["on this polar face the barrier is rough, as the potential's slope in the semiconductor's middle is followed in a straight line to the face", "every interface is clean and at 0 K; the search lets the outer 3 to 4 Å of each crystal mix, which for a reactive metal can take up most or all of the contact, as that may be only 11 Å thick", "the search is short and can miss the lowest arrangement, and the barriers have no image lowering or band bending", "the k-mesh is shifted to leave out the zone's centre, so states at a band's very edge aren't sampled; a negative barrier means that the Fermi level lies in the band, and its size is rough", "VASP supplied the band edges' small steps from the k-mesh to the true extrema, and the spin–orbit shift", "the search could add or remove outer atoms, so the element that meets the contact needn't be the one that usually ends this face"], "electron_barrier_eV": 1.59, "hole_barrier_eV": 1.54, "hse06_band_gap_eV": 3.14, "interface_energy_J_per_m2": 1.78, "interface_energy_with_no_reservoir_J_per_m2": 2.08, "values_are": "means over the cells", "cells_without_a_result": 0, "barrier_standard_error_eV": 0.51, "barrier_standard_error_is": "from these cells' scatter", "chemical_potentials_against_the_elements_eV": {"Si": -0.36, "C": -0.36, "V": -0.17, "Zn": -0.06}, "cells": [{"contact_face": "(100)", "contact_strains_percent": [-0.4, -4.1], "area_angstrom2": 41.0, "formula": "C40Si45V12Zn36", "electron_barrier_eV": 1.08, "hole_barrier_eV": 2.05, "interface_energy_J_per_m2": 1.68, "rough_electron_barrier_at_the_opposite_face_eV": 1.78, "k_mesh": [6, 4, 1], "largest_force_eV_per_angstrom": 0.099, "relaxation_settled": true, "thickest_mixed_layer_angstrom": 0.0, "contact_atoms": 48, "contact_atoms_over_3.6_angstrom_from_the_semiconductors": 36, "structure_from_the_learned_potential": {"lattice_angstrom": [[4.614, 2.664, 0.0], [-6.152, 5.327, 0.0], [-1.293, 2.146, 37.912]], "species": ["V", "V", "V", "Zn", "Zn", "Zn", "Zn", "Zn", "Zn", "Zn", "Zn", "Zn", "Si", "Si", "Si", "Si", "Si", "C", "C", "C", "C", "C", "Si", "Si", "Si", "Si", "Si", "C", "C", "C", "C", "C", "Si", "Si", "Si", "Si", "Si", "C", "C", "C", "C", "C", "Si", "Si", "Si", "Si", "Si", "C", "C", "C", "C", "C", "Si", "Si", "Si", "Si", "Si", "C", "C", "C", "C", "C", "Si", "Si", "Si", "Si", "Si", "C", "C", "C", "C", "C", "Si", "Si", "Si", "Si", "Si", "C", "C", "C", "C", "C", "Si", "Si", "Si", "Si", "Si", "C", "C", "C", "C", "C", "Si", "Si", "Si", "Si", "Si", "V", "V", "V", "Zn", "Zn", "Zn", "Zn", "Zn", "Zn", "Zn", "Zn", "Zn", "V", "V", "V", "Zn", "Zn", "Zn", "Zn", "Zn", "Zn", "Zn", "Zn", "Zn", "V", "V", "V", "Zn", "Zn", "Zn", "Zn", "Zn", "Zn", "Zn", "Zn", "Zn"], "cartesian_positions_angstrom": [[-4.84, 5.839, -14.834], [2.332, 4.065, -14.827], [-1.26, 4.955, -14.815], [0.025, 2.734, -14.762], [-3.553, 3.629, -14.757], [-2.546, 7.168, -14.74], [-3.056, 5.389, -12.848], [1.74, 2.343, -12.847], [-1.683, 3.115, -12.84], [0.545, 4.62, -12.814], [-0.474, 0.864, -12.793], [-0.738, 6.742, -12.744], [1.537, 2.653, -10.414], [-1.532, 2.683, -10.41], [-6.151, 5.334, -10.41], [-3.081, 5.328, -10.407], [0.026, 5.344, -10.401], [3.066, 3.561, -9.774], [-1.536, 6.214, -9.77], [0.006, 3.556, -9.763], [-4.618, 6.209, -9.756], [-3.07, 3.561, -9.743], [3.074, 3.555, -7.882], [-1.537, 6.217, -7.877], [-4.618, 6.216, -7.876], [0.001, 3.557, -7.875], [-3.075, 3.555, -7.866], [-3.077, 7.106, -7.257], [-0.003, 1.779, -7.253], [-1.536, 4.444, -7.249], [1.538, 4.442, -7.249], [-4.616, 4.442, -7.247], [-0.001, 1.778, -5.357], [-4.614, 4.442, -5.354], [-3.076, 7.106, -5.358], [1.539, 4.441, -5.354], [-1.537, 4.442, -5.354], [1.538, 0.89, -4.722], [-3.076, 3.553, -4.72], [-1.539, 6.217, -4.72], [3.076, 3.553, -4.721], [0.0, 3.553, -4.72], [1.538, 0.888, -2.832], [-3.076, 3.552, -2.832], [-1.538, 6.215, -2.832], [3.076, 3.552, -2.832], [0.0, 3.552, -2.832], [-3.076, 5.327, -2.209], [-1.538, 2.664, -2.209], [0.0, 5.327, -2.209], [0.0, 0.0, -2.209], [1.538, 2.664, -2.209], [-3.076, 5.327, -0.315], [-1.538, 2.664, -0.315], [0.0, 5.327, -0.315], [0.0, 0.0, -0.315], [1.538, 2.664, -0.315], [1.538, 0.888, 0.315], [-3.076, 3.552, 0.315], [-1.538, 6.215, 0.315], [3.076, 3.552, 0.315], [0.0, 3.552, 0.315], [1.538, 0.888, 2.203], [-3.076, 3.552, 2.203], [-1.538, 6.215, 2.203], [3.076, 3.552, 2.203], [0.0, 3.552, 2.203], [0.0, 1.776, 2.826], [-4.614, 4.44, 2.826], [-3.076, 7.103, 2.826], [1.538, 4.44, 2.826], [-1.538, 4.44, 2.826], [0.005, 1.774, 4.706], [-4.622, 4.435, 4.721], [-3.07, 7.095, 4.728], [1.537, 4.442, 4.706], [-1.54, 4.447, 4.73], [1.538, 0.878, 5.353], [-3.087, 3.554, 5.348], [-1.533, 6.218, 5.417], [3.078, 3.554, 5.326], [0.002, 3.548, 5.338], [3.068, 3.569, 7.19], [0.004, 3.532, 7.209], [-3.096, 3.554, 7.222], [-4.617, 6.202, 7.234], [-1.527, 6.22, 7.348], [1.562, 2.637, 7.808], [-1.56, 2.692, 7.811], [-3.088, 5.315, 7.9], [-0.021, 0.061, 7.914], [0.031, 5.267, 7.917], [1.745, 2.582, 9.684], [-1.717, 2.761, 9.692], [0.45, 4.822, 9.744], [-0.403, 0.515, 9.746], [-3.085, 5.313, 9.793], [0.014, 2.657, 11.354], [-2.76, 7.056, 11.466], [-3.377, 3.592, 11.483], [-1.17, 5.046, 11.524], [-4.962, 5.605, 11.543], [2.322, 3.996, 11.812], [-0.76, 6.655, 13.457], [1.725, 2.169, 13.476], [-1.698, 3.157, 13.476], [-3.062, 5.327, 13.477], [0.529, 4.472, 13.488], [-0.505, 0.85, 13.49], [-2.573, 7.09, 15.401], [-3.552, 3.556, 15.399], [0.014, 2.659, 15.424], [-4.872, 5.752, 15.402], [-1.254, 4.895, 15.403], [2.32, 3.992, 15.385], [-0.506, 0.878, 17.333], [-3.063, 5.324, 17.332], [0.532, 4.444, 17.332], [-0.756, 6.657, 17.329], [-1.778, 3.106, 17.335], [1.803, 2.217, 17.335], [-2.552, 7.096, 19.261], [-3.574, 3.549, 19.264], [0.014, 2.659, 19.26], [-4.86, 5.766, 19.262], [-1.267, 4.88, 19.262], [2.32, 3.992, 19.263], [-0.502, 0.882, 21.193], [-3.061, 5.322, 21.192], [0.526, 4.438, 21.189], [-0.76, 6.66, 21.194], [-1.78, 3.102, 21.192], [1.809, 2.217, 21.191]]}, "structure_relaxed_in_r2scan": {"lattice_angstrom": [[4.614, 2.664, 0.0], [-6.152, 5.327, 0.0], [-1.318, 2.155, 37.896]], "species": ["V", "V", "V", "Zn", "Zn", "Zn", "Zn", "Zn", "Zn", "Zn", "Zn", "Zn", "Si", "Si", "Si", "Si", "Si", "C", "C", "C", "C", "C", "Si", "Si", "Si", "Si", "Si", "C", "C", "C", "C", "C", "Si", "Si", "Si", "Si", "Si", "C", "C", "C", "C", "C", "Si", "Si", "Si", "Si", "Si", "C", "C", "C", "C", "C", "Si", "Si", "Si", "Si", "Si", "C", "C", "C", "C", "C", "Si", "Si", "Si", "Si", "Si", "C", "C", "C", "C", "C", "Si", "Si", "Si", "Si", "Si", "C", "C", "C", "C", "C", "Si", "Si", "Si", "Si", "Si", "C", "C", "C", "C", "C", "Si", "Si", "Si", "Si", "Si", "V", "V", "V", "Zn", "Zn", "Zn", "Zn", "Zn", "Zn", "Zn", "Zn", "Zn", "V", "V", "V", "Zn", "Zn", "Zn", "Zn", "Zn", "Zn", "Zn", "Zn", "Zn", "V", "V", "V", "Zn", "Zn", "Zn", "Zn", "Zn", "Zn", "Zn", "Zn", "Zn"], "cartesian_positions_angstrom": [[-4.823, 5.832, -14.831], [2.357, 4.057, -14.812], [-1.224, 4.945, -14.775], [0.049, 2.726, -14.748], [-3.522, 3.622, -14.732], [-2.529, 7.152, -14.738], [-3.05, 5.382, -12.848], [1.757, 2.325, -12.843], [-1.657, 3.126, -12.816], [0.613, 4.604, -12.753], [-0.463, 0.857, -12.783], [-0.706, 6.731, -12.731], [1.521, 2.653, -10.415], [-1.542, 2.686, -10.4], [-6.165, 5.332, -10.417], [-3.091, 5.32, -10.409], [0.034, 5.337, -10.393], [3.054, 3.561, -9.778], [-1.539, 6.207, -9.782], [-0.001, 3.556, -9.751], [-4.627, 6.208, -9.766], [-3.072, 3.564, -9.727], [3.065, 3.557, -7.882], [-1.539, 6.212, -7.879], [-4.621, 6.213, -7.879], [-0.003, 3.555, -7.866], [-3.076, 3.557, -7.856], [-3.08, 7.104, -7.259], [-0.006, 1.776, -7.25], [-1.538, 4.443, -7.237], [1.534, 4.442, -7.238], [-4.621, 4.441, -7.243], [-0.003, 1.776, -5.356], [-4.618, 4.441, -5.352], [-3.078, 7.104, -5.359], [1.536, 4.44, -5.35], [-1.539, 4.442, -5.349], [1.536, 0.89, -4.72], [-3.078, 3.553, -4.717], [-1.541, 6.218, -4.717], [3.074, 3.552, -4.719], [-0.002, 3.552, -4.717], [1.538, 0.888, -2.832], [-3.076, 3.552, -2.832], [-1.538, 6.215, -2.832], [3.076, 3.552, -2.832], [0.0, 3.552, -2.832], [-3.076, 5.327, -2.209], [-1.538, 2.664, -2.209], [0.0, 5.327, -2.209], [0.0, 0.0, -2.209], [1.538, 2.664, -2.209], [-3.076, 5.327, -0.315], [-1.538, 2.664, -0.315], [0.0, 5.327, -0.315], [0.0, 0.0, -0.315], [1.538, 2.664, -0.315], [1.538, 0.888, 0.315], [-3.076, 3.552, 0.315], [-1.538, 6.215, 0.315], [3.076, 3.552, 0.315], [0.0, 3.552, 0.315], [1.538, 0.888, 2.203], [-3.076, 3.552, 2.203], [-1.538, 6.215, 2.203], [3.076, 3.552, 2.203], [0.0, 3.552, 2.203], [0.0, 1.776, 2.826], [-4.614, 4.44, 2.826], [-3.076, 7.103, 2.826], [1.538, 4.44, 2.826], [-1.538, 4.44, 2.826], [0.006, 1.774, 4.706], [-4.623, 4.437, 4.721], [-3.072, 7.096, 4.728], [1.536, 4.444, 4.706], [-1.54, 4.447, 4.731], [1.537, 0.878, 5.352], [-3.088, 3.556, 5.347], [-1.534, 6.219, 5.415], [3.077, 3.557, 5.321], [0.005, 3.548, 5.334], [3.065, 3.575, 7.184], [0.003, 3.538, 7.205], [-3.092, 3.561, 7.227], [-4.617, 6.212, 7.238], [-1.535, 6.226, 7.353], [1.559, 2.644, 7.8], [-1.556, 2.702, 7.797], [-3.094, 5.321, 7.908], [-0.022, 0.069, 7.909], [0.025, 5.275, 7.914], [1.766, 2.667, 9.68], [-1.721, 2.66, 9.68], [0.452, 4.848, 9.736], [-0.417, 0.501, 9.74], [-3.091, 5.317, 9.805], [0.018, 2.669, 11.358], [-2.766, 7.055, 11.468], [-3.362, 3.588, 11.476], [-1.17, 5.027, 11.531], [-4.965, 5.619, 11.545], [2.325, 3.994, 11.859], [-0.757, 6.653, 13.462], [1.732, 2.156, 13.502], [-1.701, 3.166, 13.505], [-3.062, 5.324, 13.497], [0.527, 4.469, 13.523], [-0.498, 0.852, 13.526], [-2.566, 7.091, 15.408], [-3.559, 3.556, 15.407], [0.017, 2.662, 15.435], [-4.867, 5.754, 15.419], [-1.257, 4.894, 15.418], [2.322, 3.993, 15.402], [-0.503, 0.879, 17.337], [-3.061, 5.324, 17.335], [0.53, 4.442, 17.34], [-0.754, 6.656, 17.34], [-1.777, 3.104, 17.342], [1.805, 2.217, 17.344], [-2.547, 7.098, 19.259], [-3.573, 3.554, 19.264], [0.011, 2.657, 19.269], [-4.858, 5.768, 19.262], [-1.265, 4.88, 19.261], [2.32, 3.992, 19.262], [-0.503, 0.877, 21.196], [-3.063, 5.324, 21.189], [0.534, 4.445, 21.182], [-0.762, 6.661, 21.187], [-1.776, 3.105, 21.182], [1.814, 2.213, 21.179]]}}, {"contact_face": "(111)", "contact_strains_percent": [-0.4, -0.4], "area_angstrom2": 24.6, "formula": "C24Si26V7Zn20", "electron_barrier_eV": 2.1, "hole_barrier_eV": 1.03, "interface_energy_J_per_m2": 1.88, "rough_electron_barrier_at_the_opposite_face_eV": 1.09, "k_mesh": [6, 6, 1], "largest_force_eV_per_angstrom": 0.098, "relaxation_settled": true, "thickest_mixed_layer_angstrom": 0.0, "contact_atoms": 27, "contact_atoms_over_3.6_angstrom_from_the_semiconductors": 18, "structure_from_the_learned_potential": {"lattice_angstrom": [[4.614, 2.664, 0.0], [-4.614, 2.664, 0.0], [1.858, -1.557, 36.927]], "species": ["V", "Zn", "Zn", "Zn", "Zn", "Zn", "Zn", "V", "Si", "Si", "Si", "C", "C", "C", "Si", "Si", "Si", "C", "C", "C", "Si", "Si", "Si", "C", "C", "C", "Si", "Si", "Si", "C", "C", "C", "Si", "Si", "Si", "C", "C", "C", "Si", "Si", "Si", "C", "C", "C", "Si", "Si", "Si", "C", "C", "C", "Si", "Si", "Si", "C", "C", "C", "Si", "Si", "Zn", "Zn", "V", "Zn", "Zn", "Zn", "V", "V", "Zn", "Zn", "Zn", "V", "Zn", "Zn", "Zn", "V", "Zn", "Zn", "Zn"], "cartesian_positions_angstrom": [[-3.064, 3.555, -14.903], [-0.773, 4.899, -14.79], [1.568, 3.568, -14.791], [-0.757, 2.21, -14.792], [0.824, 2.219, -12.706], [-3.847, 2.267, -12.702], [-1.552, 3.527, -12.701], [3.087, 3.559, -12.392], [1.523, 2.664, -10.386], [0.01, 5.317, -10.385], [-1.53, 2.681, -10.385], [3.076, 3.555, -9.818], [-3.075, 3.554, -9.744], [0.001, 3.554, -9.732], [3.076, 3.555, -7.889], [-3.075, 3.555, -7.863], [0.0, 3.555, -7.86], [-0.006, 1.775, -7.254], [1.544, 4.439, -7.255], [3.075, 1.786, -7.254], [-0.002, 1.776, -5.354], [1.542, 4.44, -5.354], [-1.538, 4.445, -5.354], [1.538, 0.889, -4.726], [-1.538, 0.89, -4.72], [0.0, 3.554, -4.726], [1.538, 0.888, -2.832], [-1.538, 0.888, -2.832], [0.0, 3.552, -2.832], [-1.538, 2.664, -2.209], [0.0, 0.0, -2.209], [1.538, 2.664, -2.209], [-1.538, 2.664, -0.315], [0.0, 0.0, -0.315], [1.538, 2.664, -0.315], [1.538, 0.888, 0.315], [-1.538, 0.888, 0.315], [0.0, 3.552, 0.315], [1.538, 0.888, 2.203], [-1.538, 0.888, 2.203], [0.0, 3.552, 2.203], [0.0, 1.776, 2.826], [1.538, 4.44, 2.826], [-1.538, 4.44, 2.826], [-0.003, 1.772, 4.724], [1.543, 4.439, 4.726], [-1.539, 4.443, 4.729], [1.535, 0.887, 5.351], [-1.536, 0.889, 5.376], [0.002, 3.55, 5.338], [0.017, 3.529, 7.221], [1.528, 0.908, 7.25], [3.055, 3.54, 7.298], [-1.543, 2.679, 7.849], [0.011, 5.309, 7.856], [1.529, 2.658, 7.871], [-1.556, 3.111, 9.688], [0.025, 4.91, 9.701], [1.508, 2.67, 9.942], [-0.723, 1.399, 11.236], [-3.031, 2.571, 11.505], [2.27, 2.372, 12.506], [-0.008, 3.671, 13.043], [0.139, 0.997, 13.475], [-2.152, 2.292, 13.572], [-1.165, 2.058, 15.558], [3.402, 2.036, 15.281], [1.144, 3.386, 15.448], [1.143, 0.677, 15.663], [0.303, 4.644, 17.727], [0.356, 2.001, 17.746], [-1.978, 3.334, 17.757], [2.625, 3.313, 17.698], [1.878, 2.006, 19.956], [-2.759, 2.001, 19.908], [-0.431, 0.663, 19.902], [-0.43, 3.339, 19.916]]}, "structure_relaxed_in_r2scan": {"lattice_angstrom": [[4.614, 2.664, 0.0], [-4.614, 2.664, 0.0], [1.833, -1.572, 36.903]], "species": ["V", "Zn", "Zn", "Zn", "Zn", "Zn", "Zn", "V", "Si", "Si", "Si", "C", "C", "C", "Si", "Si", "Si", "C", "C", "C", "Si", "Si", "Si", "C", "C", "C", "Si", "Si", "Si", "C", "C", "C", "Si", "Si", "Si", "C", "C", "C", "Si", "Si", "Si", "C", "C", "C", "Si", "Si", "Si", "C", "C", "C", "Si", "Si", "Si", "C", "C", "C", "Si", "Si", "Zn", "Zn", "V", "Zn", "Zn", "Zn", "V", "V", "Zn", "Zn", "Zn", "V", "Zn", "Zn", "Zn", "V", "Zn", "Zn", "Zn"], "cartesian_positions_angstrom": [[-3.069, 3.554, -14.856], [-0.77, 4.893, -14.802], [1.554, 3.56, -14.796], [-0.764, 2.212, -14.803], [0.816, 2.223, -12.706], [-3.869, 2.26, -12.708], [-1.553, 3.512, -12.71], [3.075, 3.552, -12.336], [1.509, 2.658, -10.398], [0.022, 5.306, -10.399], [-1.527, 2.698, -10.4], [3.078, 3.555, -9.84], [-3.075, 3.553, -9.743], [0.002, 3.554, -9.721], [3.078, 3.553, -7.894], [-3.074, 3.553, -7.867], [0.002, 3.553, -7.857], [-0.004, 1.772, -7.254], [1.547, 4.439, -7.254], [3.076, 1.785, -7.254], [-0.004, 1.774, -5.352], [1.544, 4.438, -5.353], [-1.54, 4.446, -5.352], [1.537, 0.888, -4.728], [-1.537, 0.889, -4.72], [-0.0, 3.554, -4.731], [1.538, 0.888, -2.832], [-1.538, 0.888, -2.832], [0.0, 3.552, -2.832], [-1.538, 2.664, -2.209], [0.0, 0.0, -2.209], [1.538, 2.664, -2.209], [-1.538, 2.664, -0.315], [0.0, 0.0, -0.315], [1.538, 2.664, -0.315], [1.538, 0.888, 0.315], [-1.538, 0.888, 0.315], [0.0, 3.552, 0.315], [1.538, 0.888, 2.203], [-1.538, 0.888, 2.203], [0.0, 3.552, 2.203], [0.0, 1.776, 2.826], [1.538, 4.44, 2.826], [-1.538, 4.44, 2.826], [0.009, 1.774, 4.723], [1.555, 4.44, 4.726], [-1.528, 4.444, 4.728], [1.548, 0.889, 5.347], [-1.52, 0.892, 5.377], [0.015, 3.551, 5.334], [0.042, 3.537, 7.213], [1.554, 0.908, 7.242], [3.085, 3.547, 7.298], [-1.515, 2.688, 7.85], [0.042, 5.31, 7.863], [1.554, 2.662, 7.86], [-1.501, 3.107, 9.68], [0.107, 4.904, 9.705], [1.553, 2.61, 9.926], [-0.666, 1.402, 11.226], [-2.96, 2.616, 11.56], [2.213, 2.451, 12.473], [-0.074, 3.733, 12.967], [0.121, 1.045, 13.481], [-2.172, 2.325, 13.594], [-1.288, 2.044, 15.518], [3.332, 2.021, 15.268], [1.053, 3.346, 15.42], [1.05, 0.667, 15.666], [0.257, 4.628, 17.711], [0.29, 1.989, 17.737], [-2.027, 3.319, 17.738], [2.583, 3.289, 17.684], [1.839, 1.985, 19.92], [-2.782, 1.982, 19.894], [-0.47, 0.646, 19.894], [-0.47, 3.32, 19.904]]}}], "notes_on_the_results": {"notes": ["the search could add or remove atoms at the chemical potentials given, as if from a reservoir, and the interface energy includes what that gained; had the two crystals been their only source, with pure elements left over, the same cells would give 2.08 J/m², or less if those elements reacted in turn"]}, "run_times": ["structure search with the learned potential PET-MAD, 2 runs (77 to 133 atoms): 501 to 545 s each on 16 vCPUs (AMD EPYC, Intel Xeon).", "r²SCAN relaxation in our DFT code, 2 runs (77 to 133 atoms): 62 to 318 s each on 16 vCPUs (AMD EPYC, Intel Xeon).", "r²SCAN single point in our DFT code (133 atoms): 433 s on 16 vCPUs (AMD EPYC).", "r²SCAN single point in our DFT code (77 atoms): 85 s on 16 vCPUs (AMD EPYC)."]}